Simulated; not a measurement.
{"formula": "Rb3NaCo2Cl8", "space_group": "P-3m1", "property": "band gap", "method": {"name": "HSE06, without phonons or spin–orbit coupling", "program": "dft", "known_error": "In our tests on 44 magnetic insulators of 3d metals, HSE06 missed the measured gap, mostly an edge of absorption, by 0.7 eV on average, and was usually too wide."}, "notes": ["Whether the gap is direct is judged in the zone of the magnetic cell, which is twice as large as the crystal's primitive cell and folds its bands.", "Excitations within a partly filled d shell can absorb light far below this gap.", "The remaining notes are on the crystal's structure and ground state.", "r²SCAN+U+rVV10 can choose the wrong magnetic order, or give one to a crystal that really has none."], "values": {"band_gap_eV": 4.57, "gap_type": "indirect", "least_direct_gap_eV": 4.62, "sizes_of_the_largest_moments_within_atomic_spheres_μB": {"Co": 2.58}}, "structure": {"cell": {"a": 7.13, "c": 9.104}, "sites": [["Rb", "1a", 0, 0, 0], ["Rb", "2d", "1/3", "2/3", 0.3794], ["Na", "1b", 0, 0, 0.5], ["Co", "2d", "1/3", "2/3", 0.7951], ["Cl", "2d", "1/3", "2/3", 0.039], ["Cl", "6i", 0.1663, 0.8337, 0.6896]], "relaxed_in": "r²SCAN+U+rVV10 (U = 2.3 eV on Co)", "starting_structure": "a calculated one from the Alexandria database"}, "ground_state": {"method": "r²SCAN+U+rVV10", "program": "dft", "energy_above_hull_meV_per_atom": 29, "band_gap_eV": 3.52, "magnetic_order": "antiferromagnetic"}, "run_times": {"this_property": ["HSE06 single point with band energies (28 atoms, 8 k-points, bands at 6 k-points, spin-polarised): 45 s on 32 vCPUs (AMD EPYC)."]}}